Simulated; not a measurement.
{"formula": "Cr3NiB3", "space_group": "Cmcm", "property": "magnetic ground state among collinear orders", "method": {"name": "r²SCAN", "program": "dft", "known_error": "On metals of V to Ni other than oxides and halides in our tests, it told rightly whether a magnet has a net moment or is an antiferromagnet in 82 of 96, made strong magnets' net moments 14% too large on average, and gave moments to 13 of 22 that have no magnetic order. Its competing phases and elements may have used any of our builds. Put on one zero, their energies agreed within 0.13 meV per atom in nine of ten, but about one magnetic run in fifty ended in another state."}, "notes": ["The moments are spins alone, and a site's is that within a sphere whose radius is about 0.4 of its atom's shortest bond.", "A label such as Cr1 counts that element's sites, in the structure's order.", "r²SCAN puts the magnetic metals Cr, Fe and Co too low in energy beside many of their compounds, so one that has been made can seem unstable, most of all where that element is among its competing phases.", "Plain r²SCAN's moments in the antiferromagnetic metals that we tested were about right where the measured ones are large, but 1 to 2 μB too high where those are about 2 μB or less. Plain r²SCAN also gives moments, small or large, to many metals that have no magnetic order."], "caution": "Some of these results are doubtful; see the notes after them.", "structure": {"cell": {"a": 3.001, "b": 7.955, "c": 10.272}, "sites": [["Cr", "4c", 0, 0.0044, 0.25], ["Cr", "8f", 0, 0.2906, 0.1109], ["Ni", "4a", 0, 0, 0], ["B", "4c", 0, 0.7156, 0.25], ["B", "8f", 0, 0.4083, 0.6079]], "relaxed_in": "r²SCAN", "starting_structure": "a guess, made by putting other elements into another crystal's structure, and relaxing or resizing it with learned potentials"}, "values": {"magnetic_order": "antiferromagnetic", "kind_of_order_is_decided_in_this_method": true, "net_moment_μB_per_formula_unit": 0.0, "site_moments_μB": {"Cr1": [1.05, -1.05], "Cr2": [1.41, -1.41], "B1": [0.04, -0.04]}, "list_of_orders": [{"order": "the ground state's order (spins opposed in all of the Cr1–Cr2 pairs at 2.64 Å, all at 2.66 Å, all of the Cr2–Cr2 pairs at 2.79 Å and none at 2.82 Å)", "energy_meV_per_magnetic_atom": -22}, {"order": "spins opposed in all of the Cr2–Cr2 pairs at 2.79 Å and all at 2.82 Å (1.0 μB on only 2/3 of the Cr)", "energy_meV_per_magnetic_atom": -11.2}, {"order": "spins opposed in none of the Cr1–Cr2 pairs at 2.64 Å, all at 2.66 Å, all of the Cr2–Cr2 pairs at 2.79 Å and none at 2.82 Å (0.4 to 0.7 μB on Cr)", "energy_meV_per_magnetic_atom": -6.7}, {"order": "no moments", "energy_meV_per_magnetic_atom": 0}]}, "ground_state": {"method": "r²SCAN", "program": "dft", "energy_above_hull_meV_per_atom": 34}, "notes_on_the_results": {"notes": ["By their coarse meshes of k-points, the list's energies can be several meV off.", "Spins are opposed in all of the Cr1–Cr2 pairs at 2.68 Å and in all of the Cr2–Cr2 pairs at 2.80 Å. The spins form alternating (001) layers, 1.4 to 2.3 Å apart.", "This is the lowest state found from 30 collinear starts. The list's distances and energies, per Cr, are from rougher runs with fewer k-points, on the structure relaxed from parallel spins. With the two compared states relaxed and with the full k-points, this state lies 33 meV per Cr below the state without moments. The list leaves out further states, from −3.5 up."]}}